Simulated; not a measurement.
{"formula": "MnPdO6", "space_group": "P1", "property": "Bader charges", "method": {"name": "r²SCAN+rVV10, with Bader's analysis of the density", "program": "our DFT code", "known_error": "In our tests on over 100 crystals, our DFT code's and VASP's mean charges of an element differed by 0.01 e in the median, and by about 0.3 e at most, in perchlorates, where our DFT code's match a calculation with all the electrons."}, "notes": ["Sites are numbered by element in the order of the structure's list, and are given only where an element's atoms differ by 0.05 e or more.", "A Bader charge is not an oxidation state: in a salt it's usually smaller, and in an alloy it also counts how the atoms share the space.", "Our own script averages the atoms' charges, and gives any maximum of the density on a bond between two like atoms of a non-metal or metalloid to those atoms.", "The remaining notes are on the crystal's structure and ground state.", "Without a U, the gap in r²SCAN+rVV10 of a compound with moments on an open d shell can be several times too narrow.", "r²SCAN+rVV10 can choose the wrong magnetic order, or give one to a crystal that really has none."], "caution": "The crystal's structure or ground state is in some doubt; see the notes after the results.", "structure": {"cell": {"a": 4.582, "b": 4.901, "c": 4.92, "alpha": 117.4, "beta": 100.11, "gamma": 100.8}, "sites": [["Mn", "1a", 0, 0, 0], ["Pd", "1a", 0.9627, 0.6265, 0.3496], ["O", "1a", 0.1766, 0.0289, 0.3879], ["O", "1a", 0.1936, 0.7324, 0.7819], ["O", "1a", 0.2181, 0.3666, 0.1082], ["O", "1a", 0.7295, 0.857, 0.6307], ["O", "1a", 0.7339, 0.5715, 0.9537], ["O", "1a", 0.7526, 0.1779, 0.2463]], "relaxed_in": "r²SCAN+rVV10", "starting_structure": "a calculated one from the Open Quantum Materials Database"}, "values": {"mean_charges_e": {"Mn": 2.03, "Pd": 1.59, "O": -0.6}, "charges_of_unlike_sites_e": {"O1": -0.58, "O2": -0.62, "O3": -0.67, "O4": -0.67, "O5": -0.44, "O6": -0.63}, "mean_basin_volumes_Å3": {"Mn": 6.2, "Pd": 10.7, "O": 12.5}}, "ground_state": {"method": "r²SCAN+rVV10", "program": "our DFT code", "energy_above_hull_meV_per_atom": 578, "magnetic_order": "antiferromagnetic"}, "notes_on_the_results": {"notes": ["The remaining notes are on the crystal's structure and ground state.", "The crystal's relaxation began in space group C2 with 8 atoms in the primitive cell, and didn't keep that symmetry.", "Started from a learned potential's guess instead, DFT relaxes the crystal into another form, with space group P1 and 11.27 Å³ per atom, which is 10 meV per atom lower, and which the energy above the hull doesn't count."]}, "run_times": {"this_property": ["Our DFT code, r²SCAN+rVV10 single point with Bader charges (16 atoms, 224 k-points, spin-polarised): 2.1 min on 16 vCPUs (AMD EPYC)."]}}